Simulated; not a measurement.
{"series": "Core levels after adsorption of the compounds MF3 on bare Cu(111)", "what_changes": "the central atom M", "about": "These values are gathered from the members' own records, and the series may have further members that aren't given here. A pair of members is compared in the methods that have both. The methods disagree on it if two put it in opposite orders, each by more than any stated margin, and it's otherwise too close to tell if one is within that margin. Signs are counted likewise. A percentage is null where the mean size is within the margin. Agreement between methods doesn't show that they're right.", "quantities": [{"quantity": "shift of the named atom's line from the free molecule's, in eV", "methods_and_checks": ["Plane-wave PAW DFT in VASP 6.6.1, as the difference of total energies with and without a core hole, corrected on a surface for the hole's periodic images. Each functional takes the same structure, which r²SCAN+rVV10 in our DFT code relaxed, mostly from a learned potential's proposal. Each element's binding energies are tied to one measured line, so the functionals' agreement on their size shows little, and it's their changes between members that test them. The runs have a frozen core, and on our test molecules r²SCAN's 2p shifts of Al, Si, P and S were on average 6 to 7% larger than all-electron PySCF's, by up to 0.6 eV, and some metals' were off by as large a share or more. A small shift whose initial- and final-state parts nearly cancel can be off by a larger one. A member with unlike atoms of an element gives the sort that its note names. Unless the quantity names an element, that atom can be of another element from one member to the next, as the one that binds comes first. Outside metals each face has its own zero, its vacuum level, so a change of binding energy between faces includes that of their potentials, and spectra wouldn't show it as it stands. Members can differ in their site and coverage, and their own records have the known errors."], "members": [{"member": "AlF3", "note": "2p3/2 of Al in AlF3, bonded to 3 F, and to Cu of the surface; counted from free AlF3's Al bonded to 3 F; its sort is unchecked against measurements", "r²SCAN": -5.26, "RPBE": -5.28, "PBEsol": -5.13}, {"member": "PF3", "note": "2p3/2 of P in PF3, bonded to 3 F, and to Cu of the surface; counted from free PF3's P bonded to 3 F; its sort is unchecked against measurements", "r²SCAN": -2.99, "RPBE": -3.14, "PBEsol": -2.96}, {"member": "GaF3", "note": "2p3/2 of Ga in GaF3, bonded to 3 F, and to Cu of the surface; counted from free GaF3's Ga bonded to 3 F; its sort is unchecked against measurements", "r²SCAN": -6.01, "RPBE": -5.94, "PBEsol": -5.81}], "agreement": {"margin": 0.1, "all methods": {"on_each_member's_sign": {"agree": 3, "disagree": 0}, "on_each_pair's_order": {"agree": 3, "disagree": 0}}, "RPBE against r²SCAN": {"on_each_member's_sign": {"agree": 3, "disagree": 0}, "on_each_pair's_order": {"agree": 3, "disagree": 0}, "mean_difference": -0.0333, "mean_absolute_difference_as_percent_of_the_mean_size": 1.7, "mean_absolute_difference_in_changes_between_members_as_percent_of_their_mean_size": 7.3}, "PBEsol against r²SCAN": {"on_each_member's_sign": {"agree": 3, "disagree": 0}, "on_each_pair's_order": {"agree": 3, "disagree": 0}, "mean_difference": 0.12, "mean_absolute_difference_as_percent_of_the_mean_size": 2.5, "mean_absolute_difference_in_changes_between_members_as_percent_of_their_mean_size": 5.6}}}, {"quantity": "F 1s binding energy from the Fermi level, in eV", "methods_and_checks": ["Plane-wave PAW DFT in VASP 6.6.1, as the difference of total energies with and without a core hole, corrected on a surface for the hole's periodic images. Each functional takes the same structure, which r²SCAN+rVV10 in our DFT code relaxed, mostly from a learned potential's proposal. Each element's binding energies are tied to one measured line, so the functionals' agreement on their size shows little, and it's their changes between members that test them. The runs have a frozen core, and on our test molecules r²SCAN's 2p shifts of Al, Si, P and S were on average 6 to 7% larger than all-electron PySCF's, by up to 0.6 eV, and some metals' were off by as large a share or more. A small shift whose initial- and final-state parts nearly cancel can be off by a larger one. A member with unlike atoms of an element gives the sort that its note names. Unless the quantity names an element, that atom can be of another element from one member to the next, as the one that binds comes first. Outside metals each face has its own zero, its vacuum level, so a change of binding energy between faces includes that of their potentials, and spectra wouldn't show it as it stands. Members can differ in their site and coverage, and their own records have the known errors."], "members": [{"member": "AlF3", "note": "1s of F in AlF3, bonded to Al, and to Cu of the surface; its sort is unchecked against measurements", "r²SCAN": 684.23, "RPBE": 684.19, "PBEsol": 684.2}, {"member": "PF3", "note": "1s of F in PF3, bonded to P; its sort is unchecked against measurements", "r²SCAN": 687.16, "RPBE": 687.01, "PBEsol": 687.0}, {"member": "GaF3", "note": "1s of F in GaF3, bonded to Ga, and to Cu of the surface; its sort is unchecked against measurements", "r²SCAN": 683.27, "RPBE": 683.25, "PBEsol": 683.3}], "agreement": {"margin": 0.1, "all methods": {"on_each_member's_sign": {"agree": 3, "disagree": 0}, "on_each_pair's_order": {"agree": 3, "disagree": 0}}, "RPBE against r²SCAN": {"on_each_member's_sign": {"agree": 3, "disagree": 0}, "on_each_pair's_order": {"agree": 3, "disagree": 0}, "mean_difference": -0.07, "mean_absolute_difference_as_percent_of_the_mean_size": 0.0, "mean_absolute_difference_in_changes_between_members_as_percent_of_their_mean_size": 3.3}, "PBEsol against r²SCAN": {"on_each_member's_sign": {"agree": 3, "disagree": 0}, "on_each_pair's_order": {"agree": 3, "disagree": 0}, "mean_difference": -0.0533, "mean_absolute_difference_as_percent_of_the_mean_size": 0.0, "mean_absolute_difference_in_changes_between_members_as_percent_of_their_mean_size": 4.9}}}, {"quantity": "shift from the substrate's own line, of a surface atom that the species has changed, in eV", "methods_and_checks": ["Plane-wave PAW DFT in VASP 6.6.1, as the difference of total energies with and without a core hole, corrected on a surface for the hole's periodic images. Each functional takes the same structure, which r²SCAN+rVV10 in our DFT code relaxed, mostly from a learned potential's proposal. Each element's binding energies are tied to one measured line, so the functionals' agreement on their size shows little, and it's their changes between members that test them. The runs have a frozen core, and on our test molecules r²SCAN's 2p shifts of Al, Si, P and S were on average 6 to 7% larger than all-electron PySCF's, by up to 0.6 eV, and some metals' were off by as large a share or more. A small shift whose initial- and final-state parts nearly cancel can be off by a larger one. A member with unlike atoms of an element gives the sort that its note names. Unless the quantity names an element, that atom can be of another element from one member to the next, as the one that binds comes first. Outside metals each face has its own zero, its vacuum level, so a change of binding energy between faces includes that of their potentials, and spectra wouldn't show it as it stands. Members can differ in their site and coverage, and their own records have the known errors."], "members": [{"member": "AlF3", "note": "2p3/2 of surface Cu bonded to 9 Cu, and to F of the species; its sort is unchecked against measurements", "r²SCAN": -0.31, "RPBE": -0.32, "PBEsol": -0.32}, {"member": "PF3", "note": "2p3/2 of surface Cu bonded to 9 Cu, and to P of the species; its sort is unchecked against measurements", "r²SCAN": 0.64, "RPBE": 0.62, "PBEsol": 0.62}, {"member": "GaF3", "note": "2p3/2 of surface Cu bonded to 9 Cu, and to F of the species; its sort is unchecked against measurements", "r²SCAN": -0.46, "RPBE": -0.46, "PBEsol": -0.46}], "agreement": {"margin": 0.1, "all methods": {"on_each_member's_sign": {"agree": 3, "disagree": 0}, "on_each_pair's_order": {"agree": 3, "disagree": 0}}, "RPBE against r²SCAN": {"on_each_member's_sign": {"agree": 3, "disagree": 0}, "on_each_pair's_order": {"agree": 3, "disagree": 0}, "mean_difference": -0.01, "mean_absolute_difference_as_percent_of_the_mean_size": 2.1, "mean_absolute_difference_in_changes_between_members_as_percent_of_their_mean_size": 1.8}, "PBEsol against r²SCAN": {"on_each_member's_sign": {"agree": 3, "disagree": 0}, "on_each_pair's_order": {"agree": 3, "disagree": 0}, "mean_difference": -0.01, "mean_absolute_difference_as_percent_of_the_mean_size": 2.1, "mean_absolute_difference_in_changes_between_members_as_percent_of_their_mean_size": 1.8}}}]}